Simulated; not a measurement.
{"formula": "RuSbPo", "space_group": "P2_1/c", "property": "relaxed structure and formation energy", "method": {"name": "r²SCAN", "program": "our DFT code", "known_error": "On compounds other than oxides and halides in our tests, it missed measured formation enthalpies by 0.06 eV per atom and volumes by 1.6% on average."}, "notes": ["A learned potential took the relaxation's first steps, and DFT finished it. No distortion of lower symmetry was looked for, except any that an order of spins or orbitals brings, so the crystal may be unstable against one.", "The values with spin–orbit coupling rest on a further run, with no atom moved. All the others leave it out. In our tests on six compounds, our DFT code and VASP differed by 0.01 eV per atom on average in the coupling's effect on the formation energy.", "The hull is built from a list of measured and predicted phases of these elements, in the same method. Most of those were relaxed by a learned potential and then loosely by DFT, which in a few left the potential's cell as it was.", "In our tests the cohesive energies of 22 transition metals missed by 0.4 eV per atom on average, and a compound carries its elements' errors in proportion.", "Without spin–orbit coupling, which lowers free atoms of Tl, Pb, Bi and Po, the cohesive energy is too high.", "The density takes Po's mass number as 209.", "Our list of phases has no other structure of this formula, so none was compared.", "Nearly all the compounds of Po from which the hull is built are copies of like elements' compounds, so a missing competing phase is likelier than usual.", "Polonium has no stable isotope, so this crystal is radioactive.", "Without spin–orbit coupling, the gap in r²SCAN of a compound of Pb, Bi or Po can be far wider than the real one, as it is in PbTe and Bi₂Te₃."], "caution": "Some of these results are doubtful; see the notes after them.", "structure": {"cell": {"a": 6.796, "b": 6.696, "c": 6.86, "beta": 114.81}, "sites": [["Ru", "4e", 0.2323, 0.008, 0.2093], ["Sb", "4e", 0.363, 0.1426, 0.6143], ["Po", "4e", 0.1547, 0.6349, 0.3179]], "relaxed_in": "r²SCAN", "before_relaxation": {"source": "a guess, made by putting other elements into another crystal's structure, with its cell estimated from like compounds, by learned potentials and a fit to DFT's volumes", "space_group": "P2_1/c", "cell": {"a": 6.839, "b": 6.694, "c": 6.857, "beta": 115.34}, "sites": [["Ru", "4e", 0.2293, 0.0088, 0.2079], ["Sb", "4e", 0.3641, 0.1422, 0.6182], ["Po", "4e", 0.1546, 0.6347, 0.3164]]}}, "values": {"formation_energy_eV_per_atom": -0.157, "energy_above_hull_meV_per_atom": 16, "cohesive_energy_eV_per_atom": 3.83, "band_gap_eV": 0.45, "gap_is_direct": false, "least_direct_gap_eV": 0.53, "density_g_per_cm3": 10.12, "volume_Å3_per_atom": 23.61, "magnetic_order": "none", "formation_energy_with_spin_orbit_eV_per_atom": -0.089, "band_gap_with_spin_orbit_eV": 0.43, "least_direct_gap_with_spin_orbit_eV": 0.52, "dimensions_of_bonding": 3, "is_polar": false, "nearest_neighbours_Å": {"Ru–Sb": 2.68, "Ru–Po": 2.69}, "neighbours": {"Ru": "3 Sb (1 at 2.68 and 2 at 2.69 Å), 3 Po (2 at 2.69 and 1 at 2.72 Å) and 1 Ru at 3.26 Å", "Sb": "3 Ru (1 at 2.68 and 2 at 2.69 Å) and 3 Po (1 at 3.01, 1 at 3.45 and 1 at 3.52 Å)", "Po": "3 Ru (2 at 2.69 and 1 at 2.72 Å) and 3 Sb (1 at 3.01, 1 at 3.45 and 1 at 3.52 Å)"}, "shortest_distances_of_other_pairs_Å": {"Sb–Sb": 3.47, "Po–Po": 3.76}, "lowest_mixture_of_other_formulas": [{"formula": "RuPo2", "space_group": "Pnnm", "share_of_atoms": 0.5, "formation_energy_eV_per_atom": -0.06, "structure_is_by_analogy": true}, {"formula": "RuSb2", "space_group": "Pnnm", "share_of_atoms": 0.5, "formation_energy_eV_per_atom": -0.286, "structure_is_from": "the Materials Project"}], "energy_above_that_mixture_meV_per_atom": 16}, "notes_on_the_results": {"notes": ["With a gap as narrow as this crystal's, r²SCAN can put the wrong valley lowest, as it does in Ge.", "The formation energy is relative to hcp Ru, rhombohedral Sb and simple cubic Po.", "The relaxed crystal is itself among the listed phases, one built by analogy with a form of RuSbTe.", "No moments survive from a start with parallel spins.", "The band gap is indirect, from the zone-boundary point k = (0.5, 0, 0) to Γ. The least direct gap lies at the zone-boundary point k = (0.5, 0, 0). Here k is in the reciprocal axes of the conventional cell.", "Spin–orbit coupling changes the gap by at most a third, and on average narrows the direct gaps by under a third of the least one, so the bands are taken not to be inverted by it."]}, "run_times": {"relaxation_and_ground_state": ["The learned potential PET-MAD, first guess at the structure, which DFT may not use (12 atoms): 14 s on 4 vCPUs (Intel Xeon).", "Our DFT code, r²SCAN single point, 3 runs (12 atoms): from 29 s (48 k-points) to 1.7 min (32 k-points, spin-polarised) on 4 vCPUs (Intel Xeon), summing to 3.2 min.", "Our DFT code, r²SCAN single point (12 atoms, 192 k-points): 25 s on 16 vCPUs (Intel Xeon).", "Our DFT code, r²SCAN relaxation (12 atoms, 72 k-points, 10 steps): 92 s on 16 vCPUs (Intel Xeon).", "Our DFT code, r²SCAN single point with band energies (12 atoms, 96 k-points, bands at 150 k-points): 58 s on 16 vCPUs (Intel Xeon).", "Our DFT code, r²SCAN single point with band energies (12 atoms, 96 k-points, bands at 27 k-points): 74 s on 4 vCPUs (Intel Xeon).", "Our DFT code, r²SCAN+SOC single point with band energies, 2 runs (12 atoms, 48 k-points): 1.9 min (bands at 14 k-points) and 18 min (with a search for the band edges over many further k-points) on 16 vCPUs (Intel Xeon).", "Together these used 6.4 vCPU-hours."]}}